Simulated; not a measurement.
{"formula": "Ca3W2N6", "space_group": "I4/mmm", "property": "Seebeck coefficient against doping and temperature", "of": {"carriers": "electrons"}, "method": {"name": "Boltzmann equation at a constant relaxation time, on r²SCAN's bands with spin–orbit coupling", "program": "The DFT code and BoltzTraP2 26.3.1", "known_error": "In our tests on six undoped semimetals at 300 K, it had the wrong sign in four, and missed the measured coefficients by 9 to 177 μV/K. In later tests with the DFT code on ScAs and WSi₂, whose bands overlap by over 1 eV, it had the right signs, and missed their small coefficients by up to 7 μV/K. Our only test on a doped crystal whose bands overlap by over 0.1 eV in r²SCAN was Cu₃SbSe₄, which is really a semiconductor, and there it missed measured coefficients by up to 340 μV/K. Our checks add no k-points between the lines that a note describes, so a value can occasionally be off by several times what they show, above all where many bands cross near an edge, as in a supercell."}, "notes": ["Each mass is that of one parabolic band with as many electrons and the same conductivity or Seebeck coefficient. Those are of the electrons alone, and count the undoped crystal's own among them.", "While one sign of carrier conducts, the coefficient depends on how the relaxation time changes with energy, and not on its length. The second set of values has scattering in proportion to the density of states, which in doped crystals missed measurements by more, nearly always falling short, and sometimes had the wrong sign. Among undoped semimetals it had the measured sign in CoSi, NbP, NbAs, TaAs and ScAs, but on r²SCAN's bands not in Fe₂VAl.", "Doping only moves the Fermi level in the static crystal's bands, which is crude at 10²¹ per cm³. Phonon drag and polarons are left out, and whether the crystal can be so doped or so heated isn't calculated."], "caution": "Some of these results are doubtful; see the notes after them.", "structure": {"cell": {"a": 3.884, "c": 19.691}, "sites": [["Ca", "2a", 0, 0, 0], ["Ca", "4e", 0, 0, 0.1824], ["W", "4e", 0, 0, 0.3959], ["N", "4e", 0, 0, 0.3042], ["N", "8g", 0, 0.5, 0.0835]], "relaxed_in": "r²SCAN", "starting_structure": "a guess, made by putting other elements into another crystal's structure, and relaxing or resizing it with learned potentials"}, "values": {"net_doping_per_cm3": [1e+18, 1e+19, 1e+20, 1e+21], "seebeck_coefficient_microvolt_per_K": {"300 K": [3, 3, 2, -1], "600 K": [5, 5, 4, -5], "900 K": [5, 5, 4, -9]}, "seebeck_coefficient_with_scattering_by_density_of_states_microvolt_per_K": {"300 K": [-26, -26, -29, -11], "600 K": [-28, -28, -28, -12], "900 K": [-28, -28, -28, -12]}, "seebeck_coefficient_by_axis_microvolt_per_K": {"a": {"300 K": [3, 3, 2, -1], "600 K": [5, 5, 4, -5], "900 K": [5, 5, 4, -9]}, "c": {"300 K": [-7, -7, -7, -11], "600 K": [-15, -15, -17, -68], "900 K": [-45, -46, -51, -140]}}, "conductivity_over_relaxation_time_1e18_per_ohm_m_s": {"300 K": [98, 97, 97, 97], "600 K": [98, 98, 98, 98], "900 K": [100, 100, 99, 100]}, "conductivity_over_relaxation_time_by_axis_1e18_per_ohm_m_s": {"a": {"300 K": [150, 150, 150, 150], "600 K": [150, 150, 150, 150], "900 K": [150, 150, 150, 150]}, "c": {"300 K": [0.043, 0.043, 0.043, 0.055], "600 K": [0.044, 0.044, 0.045, 0.063], "900 K": [0.047, 0.047, 0.049, 0.086]}}, "undoped_seebeck_coefficient_microvolt_per_K": {"300 K": 3, "600 K": 5, "900 K": 5}, "undoped_seebeck_coefficient_with_scattering_by_density_of_states_microvolt_per_K": {"300 K": -26, "600 K": -28, "900 K": -28}, "undoped_seebeck_coefficient_by_axis_microvolt_per_K": {"a": {"300 K": 3, "600 K": 5, "900 K": 5}, "c": {"300 K": -7, "600 K": -15, "900 K": -45}}, "undoped_conductivity_over_relaxation_time_1e18_per_ohm_m_s": {"300 K": 98, "600 K": 98, "900 K": 100}, "undoped_conductivity_over_relaxation_time_by_axis_1e18_per_ohm_m_s": {"a": {"300 K": 150, "600 K": 150, "900 K": 150}, "c": {"300 K": 0.043, "600 K": 0.044, "900 K": 0.047}}, "undoped_carriers_of_each_sign_per_cm3": {"300 K": 7.6e+20, "600 K": 7.7e+20, "900 K": 8e+20}, "fermi_level_above_the_conduction_band_bottom_eV": {"300 K": [0.78, 0.78, 0.79, 1.0], "600 K": [0.78, 0.79, 0.8, 1.0], "900 K": [0.79, 0.8, 0.81, 1.0]}, "conductivity_mass_in_electron_masses": {"300 K": [0.29, 0.29, 0.3, 0.36], "600 K": [0.3, 0.3, 0.3, 0.36], "900 K": [0.31, 0.31, 0.31, 0.38]}, "seebeck_mass_in_electron_masses": {"300 K": [0.24, 0.24, 0.24, 0.25], "600 K": [0.24, 0.24, 0.24, 0.28], "900 K": [0.25, 0.25, 0.25, 0.31]}, "highest_power_factor_over_relaxation_time_1e10_W_per_m_K2_s": {"300 K": null, "600 K": 0.23, "900 K": 0.78}, "doping_at_that_power_factor_per_cm3": {"300 K": null, "600 K": 1e+21, "900 K": 1e+21}, "seebeck_coefficient_at_that_power_factor_microvolt_per_K": {"300 K": null, "600 K": -5, "900 K": -9}, "overlap_of_these_bands_eV": 1.07}, "ground_state": {"method": "r²SCAN", "program": "dft", "energy_above_hull_meV_per_atom": 0, "magnetic_order": "none"}, "notes_on_the_results": {"notes": ["The undoped crystal's own electrons and holes change the coefficient by 10 μV/K or more up to 10²⁰ per cm³ at 300 K, up to 10²¹ at 600 K and up to 10²¹ at 900 K, and the second set's often at heavier doping and lower temperature too. Those values, of which some even have their sign reversed, hang on the overlap, and on giving electrons and holes the same relaxation time. r²SCAN can close a real gap. HSE06 gives these bands no gap.", "The bands have an overlap of 1.07 eV, against an overlap of 1.08 eV without spin–orbit coupling. A narrow gap or an overlap can change much with the method, and these results with it.", "Within 0.3 eV of their bottom, the conduction bands have minima at Γ (one valley) and at the zone-boundary point k = (0, 0, 1) (one valley, 0.07 eV higher). Here k is in the reciprocal axes of the conventional cell. Valleys with a barrier of under 15 meV between them count as one. Where two bands cross, the interpolation can make the crossing look like a valley.", "The sums count the calculated bands' states within 1.2 eV of the band edges, with BoltzTraP2's limit on the Fermi function's argument (fd._FD_XMAX) set to 60. For the second set, our script finds the mean squared velocity at each energy in bins of 0.005 meV, on up to eight randomly shifted k-meshes.", "BoltzTraP2 interpolated the bands from 1,142 k-points that symmetry leaves distinct, and misses further points in and around the overlap by about 1 meV. The crystal's lattice planes lie up to 9.8 Å apart, so each k-point near a band edge was put on a line of 16 across the zone, at right angles to those planes. As a check, the sums were repeated with lines of half as many, and with a Fourier series that is smoother from one line to the next, and on a coarser mesh of the interpolated bands, each time with other random shifts. That changes the given tables of Seebeck coefficients and conductivities by 3% or less, with a coefficient's size taken as at least 86 μV/K and at most 500. Any that it changes by over 5%, or doesn't give, is null, as is an axis's coefficient wherever its conductivity is. So is any mass or power factor that rests on one, or itself changes by over 10%, or whose best doping isn't settled.", "If the real crystal has a gap, even HSE06 may leave it too narrow or closed, since the structure was relaxed without one, which can move the bonds that set it.", "The undoped values hang on the overlap, and the coefficient above all on the assumption that electrons and holes have the same relaxation time. At 300, 600 and 900 K the two sets disagree even in its sign, so the bands alone don't settle it.", "The values without an axis are for grains of all orientations side by side. It can conduct under 5% as well along c as it does at best, so the coefficient there is of little use, and a few carriers of the other sign can set it.", "The highest power factor is sought among the dopings of 10¹⁷ to 10²¹ per cm³ that give the coefficient the carriers' own sign, and leave the Fermi level within 0.5 eV of the overlap. At 600 and 900 K it is still rising at one of those limits. At 600 and 900 K its coefficient is under 100 μV/K in size, so the carriers' own conduction of heat would leave a poor thermoelectric.", "The remaining notes are on the crystal's structure and ground state.", "The crystal's relaxation began in space group C2 with 11 atoms in the primitive cell, and ended within 0.03 Å of the higher symmetry of space group I4/mmm."]}, "run_times": {"this_property": ["r²SCAN+SOC single point with band energies, 4 runs (11 atoms, 512 k-points): from 19 s (bands at 35 k-points) to 1.8 min (bands at 246 k-points) on 16 vCPUs, summing to 3.6 min.", "r²SCAN+SOC single point with band energies, 3 runs (11 atoms, 512 k-points): from 3.6 min to 9.6 min (both of those: bands at 170 k-points) on 4 vCPUs (Intel Xeon), summing to 19 min.", "BoltzTraP2, band interpolation and Boltzmann transport, 4 runs (11 atoms, 8 bands): from 25 s to 75 s (both of those: 1,142 irreducible k-points) on 4 vCPUs, summing to 2.8 min.", "BoltzTraP2, band interpolation and search for valleys (11 atoms, 8 bands, 637 irreducible k-points): 16 s on 4 vCPUs (AMD EPYC).", "Together these used 2.4 vCPU-hours."]}}